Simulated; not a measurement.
{"formula": "Ba2Zn3Al5", "space_group": "Ibam", "property": "Bader charges", "method": {"name": "r²SCAN, with Bader's analysis of the density", "program": "our DFT code", "known_error": "In our tests on over 100 crystals, our DFT code's and VASP's mean charges of an element differed by 0.01 e in the median, and by about 0.3 e at most, in perchlorates, where our DFT code's match a calculation with all the electrons."}, "notes": ["Sites are numbered by element in the order of the structure's list, and are given only where an element's atoms differ by 0.05 e or more.", "A Bader charge is not an oxidation state: in a salt it's usually smaller, and in an alloy it also counts how the atoms share the space.", "Our own script averages the atoms' charges, and gives any maximum of the density on a bond between two like atoms of a non-metal or metalloid to those atoms.", "Electrons between the atoms, as in an electride, count as an atom's unless the density has a maximum there."], "structure": {"cell": {"a": 11.355, "b": 12.629, "c": 6.314}, "sites": [["Ba", "8j", 0.2457, 0.1255, 0], ["Zn", "4a", 0, 0, 0.25], ["Zn", "8j", 0.1345, 0.3793, 0], ["Al", "4b", 0.5, 0, 0.25], ["Al", "8g", 0, 0.2597, 0.25], ["Al", "8j", 0.1264, 0.8744, 0]], "relaxed_in": "r²SCAN", "starting_structure": "a calculated one from the Alexandria database"}, "values": {"mean_charges_e": {"Ba": 1.16, "Zn": -0.94, "Al": 0.1}, "charges_of_unlike_sites_e": {"Zn1": -0.69, "Zn2": -1.07, "Al1": 0.38, "Al2": 0.09, "Al3": -0.03}, "mean_basin_volumes_Å3": {"Ba": 26.3, "Zn": 24.0, "Al": 20.3}}, "ground_state": {"method": "r²SCAN", "program": "our DFT code", "energy_above_hull_meV_per_atom": 14, "magnetic_order": "none"}, "run_times": {"this_property": ["Our DFT code, r²SCAN single point with Bader charges (20 atoms, 256 k-points): 22 s on 16 vCPUs (AMD EPYC)."]}}